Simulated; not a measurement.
{"series": "Core levels after adsorption of the compounds MCl5 on Si(100)-(2×1), with one OH and one H on each dimer, and every OH on the same side of the row", "what_changes": "the central atom M", "about": "These values are gathered from the members' own records, and the series may have further members that aren't given here. A pair of members is compared in the methods that have both. The methods disagree on it if two put it in opposite orders, each by more than any stated margin, and it's otherwise too close to tell if one is within that margin. Signs are counted likewise. A percentage is null where the mean size is within the margin. Agreement between methods doesn't show that they're right.", "quantities": [{"quantity": "shift of the named atom's line from the free molecule's, in eV", "methods_and_checks": ["Plane-wave PAW DFT in VASP 6.6.1, as the difference of total energies with and without a core hole, corrected on a surface for the hole's periodic images. Each functional takes the same structure, which r²SCAN+rVV10 in our DFT code relaxed, mostly from a learned potential's proposal. Each element's binding energies are tied to one measured line, so the functionals' agreement on their size shows little, and it's their changes between members that test them. The runs have a frozen core, and on our test molecules r²SCAN's 2p shifts of Al, Si, P and S were on average 6 to 7% larger than all-electron PySCF's, by up to 0.6 eV, and some metals' were off by as large a share or more. A small shift whose initial- and final-state parts nearly cancel can be off by a larger one. A member with unlike atoms of an element gives the sort that its note names. Unless the quantity names an element, that atom can be of another element from one member to the next, as the one that binds comes first. Outside metals each face has its own zero, its vacuum level, so a change of binding energy between faces includes that of their potentials, and spectra wouldn't show it as it stands. Members can differ in their site and coverage, and their own records have the known errors."], "members": [{"member": "NbCl5", "note": "3d5/2 of Nb in NbCl5, bonded to 5 Cl, and to O of the surface; counted from free NbCl5's Nb bonded to 5 Cl; its own record has a doubt; its sort is unchecked against measurements. Its energy was slow to settle, probably as electrons drifted into a level that the hole pulls down, so every functional's value may include some or all of that transfer.", "r²SCAN": -3.41, "HSE06": -3.19, "PBEsol": -3.43}, {"member": "TaCl5", "note": "4f7/2 of Ta in TaCl5, bonded to 5 Cl, and to O of the surface; counted from free TaCl5's Ta bonded to 5 Cl; its own record has a doubt; its sort is unchecked against measurements. Its energy was slow to settle, probably as electrons drifted into a level that the hole pulls down, so every functional's value may include some or all of that transfer.", "r²SCAN": -2.83, "HSE06": -2.65, "PBEsol": -2.75}], "agreement": {"margin": 0.1, "all methods": {"on_each_member's_sign": {"agree": 2, "disagree": 0}, "on_each_pair's_order": {"agree": 1, "disagree": 0}}, "HSE06 against r²SCAN": {"on_each_member's_sign": {"agree": 2, "disagree": 0}, "on_each_pair's_order": {"agree": 1, "disagree": 0}, "mean_difference": 0.2, "mean_absolute_difference_as_percent_of_the_mean_size": 6.4, "mean_absolute_difference_in_changes_between_members_as_percent_of_their_mean_size": 6.9}, "PBEsol against r²SCAN": {"on_each_member's_sign": {"agree": 2, "disagree": 0}, "on_each_pair's_order": {"agree": 1, "disagree": 0}, "mean_difference": 0.03, "mean_absolute_difference_as_percent_of_the_mean_size": 1.6, "mean_absolute_difference_in_changes_between_members_as_percent_of_their_mean_size": 17.2}}}, {"quantity": "Cl 2p3/2 binding energy from the clean face's vacuum level, in eV", "methods_and_checks": ["Plane-wave PAW DFT in VASP 6.6.1, as the difference of total energies with and without a core hole, corrected on a surface for the hole's periodic images. Each functional takes the same structure, which r²SCAN+rVV10 in our DFT code relaxed, mostly from a learned potential's proposal. Each element's binding energies are tied to one measured line, so the functionals' agreement on their size shows little, and it's their changes between members that test them. The runs have a frozen core, and on our test molecules r²SCAN's 2p shifts of Al, Si, P and S were on average 6 to 7% larger than all-electron PySCF's, by up to 0.6 eV, and some metals' were off by as large a share or more. A small shift whose initial- and final-state parts nearly cancel can be off by a larger one. A member with unlike atoms of an element gives the sort that its note names. Unless the quantity names an element, that atom can be of another element from one member to the next, as the one that binds comes first. Outside metals each face has its own zero, its vacuum level, so a change of binding energy between faces includes that of their potentials, and spectra wouldn't show it as it stands. Members can differ in their site and coverage, and their own records have the known errors."], "members": [{"member": "NbCl5", "note": "2p3/2 of Cl in NbCl5, bonded to Nb; the mean of 4 at 203.34 and 1 at 203.73 in r²SCAN; its own record has a doubt; its sort is unchecked against measurements. At least one line's energy was slow to settle, probably as electrons drifted into a level that the hole pulls down, so every functional's value may include some or all of that transfer. At least one line's values, but for PBEsol's, are from a second start, which stops sooner, with less transfer of electrons, and where a transfer is real the first may be the better.", "HSE06": 203.51, "PBEsol": 203.34}, {"member": "TaCl5", "note": "2p3/2 of Cl in TaCl5, bonded to Ta; its sort is unchecked against measurements", "r²SCAN": 203.44, "HSE06": 203.48, "PBEsol": 203.4}]}]}